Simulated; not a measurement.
{"formula": "Zr2Co2Sn", "space_group": "Cmmm", "property": "Bader charges", "method": {"name": "r²SCAN, with Bader's analysis of the density", "program": "our DFT code", "known_error": "In our tests on over 100 crystals, our DFT code's and VASP's mean charges of an element differed by 0.01 e in the median, and by about 0.3 e at most, in perchlorates, where our DFT code's match a calculation with all the electrons."}, "notes": ["A Bader charge is not an oxidation state: in a salt it's usually smaller, and in an alloy it also counts how the atoms share the space.", "Our own script averages the atoms' charges, and gives any maximum of the density on a bond between two like atoms of a non-metal or metalloid to those atoms.", "Electrons between the atoms, as in an electride, count as an atom's unless the density has a maximum there.", "The values leave out spin–orbit coupling.", "The remaining notes are on the crystal's structure and ground state.", "r²SCAN puts the magnetic metals Cr, Fe and Co too low in energy beside many of their compounds, so one that has been made can seem unstable, most of all where that element is among its competing phases.", "A non-collinear magnetic order, of which none was calculated, may be lower.", "r²SCAN can give a metal moments that are too large, or that the real one lacks, and can choose the wrong order."], "caution": "The crystal's structure or ground state is in some doubt; see the notes after the results.", "structure": {"cell": {"a": 4.014, "b": 13.277, "c": 3.32}, "sites": [["Zr", "4i", 0, 0.1394, 0], ["Co", "4j", 0, 0.3011, 0.5], ["Sn", "2c", 0.5, 0, 0.5]], "relaxed_in": "r²SCAN", "starting_structure": "a calculated one from the Alexandria database"}, "values": {"mean_charges_e": {"Zr": 1.43, "Co": -1.0, "Sn": -0.86}, "mean_basin_volumes_Å3": {"Zr": 14.9, "Co": 15.9, "Sn": 26.8}}, "ground_state": {"method": "r²SCAN", "program": "our DFT code", "energy_above_hull_meV_per_atom": 48, "magnetic_order": "antiferromagnetic"}, "notes_on_the_results": {"notes": ["The remaining notes are on the crystal's structure and ground state.", "Another structure of this formula, one built by analogy in space group P4/mbm, lies 28 meV per atom below the crystal.", "In its magnetic order, a distortion strains the crystal by up to 0.6% and shifts atoms by up to 0.03 Å, which is averaged out in the structure that is given."]}, "run_times": {"this_property": ["Our DFT code, r²SCAN single point with Bader charges (10 atoms, 480 k-points, spin-polarised): 41 s on 16 vCPUs (AMD EPYC)."]}}